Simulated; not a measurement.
{"reaction": "[Fe(H₂O)₆]²⁺ + NO₃⁻ ⇌ [Fe(NO₃)(H₂O)₅]⁺ + H₂O", "what": "Binding of NO₃⁻, to give Fe(II) with 1 × nitrate, at a net charge of +1", "ligand": {"name": "nitrate", "as_a_neutral_molecule": "HNO₃", "SMILES_without_its_movable_protons,_and_with_its_donors_numbered": "[O-:1][N+]([O-:2])=[O:3]"}, "about": "An equilibrium in water at 25 °C and infinite dilution, of the sort that decides what wet etches, cleans and polishes dissolve and keep in solution. A complex here has one central atom, and is given in its lowest form found, with whatever number of bound waters that has. Ions and ligands are crossed to fill series, so many of these species would really precipitate, polymerise or react further, or form too slowly to be seen, and none of that is considered.", "series": ["Binding of NO₃⁻, to give M(II) with 1 × nitrate, at a net charge of +1", "Binding of L, with a charge of −1, to give Fe(II) with 1 × L, at a net charge of +1", "Binding of NO₃⁻, to give Fe(II) with n × nitrate, at a net charge of +2 − n"], "method": {"solvent": "There are two models of the water, both inside a continuum. The fuller one gives each solute 12 explicit outer waters, beyond any that are bound to its centre. The other has no outer waters. The continuum has no hydrogen bonds, and hydrates small or highly charged ions too weakly, so without outer waters a reaction that neutralises charge is often too favourable by many powers of ten.", "structures": "The learned potential OrbMol-v2, with a cheap continuum and corrections from DFT, searched the number of bound waters, the donors, the protons' places, the shape and the conformation. The lowest forms were then relaxed in B3LYP-D4 by PySCF, in C-PCM water with SMD's radii, with def2-SVP on H to F, def2-TZVP on heavier atoms (less the main groups' f functions), and diffuse functions on N, chalcogens and halogens. They were ranked by their free energy in ωB97M-V, the main method, less 8 kJ/mol for each bound water, which is our estimate of its gain from outer waters. The lowest was given outer waters, as were any close second and any likely form with one or two more bound waters, which may last only among outer ones. The lowest of those was then taken, by that method and the potential's vibrations, or by DFT's own where those were in doubt. It's used in every method. The model with no outer waters uses the form from which that cluster was begun, which needn't be its own lowest. Except under its clusters, a species is described below as it is with no outer waters.", "outer_waters": "The learned potential searched about 250 arrangements of the outer waters on that form, and B3LYP-D4 relaxed the whole of the likeliest cluster in which the solute keeps its protons and ligands. Its vibrations are from one-sided differences of DFT's forces, less the potential's estimate of their anharmonic error. A solute X has the chemical potential of X(H₂O)₁₂, less that of (H₂O)₁₂ at a twelfth of the liquid's concentration. One minimum so stands for the liquid's many arrangements. Bound waters may come off as it relaxes, which leaves more than 12 outer ones, and those further ones are subtracted at water's own chemical potential. The solute's conformation isn't searched again among the waters, so it may keep an inner hydrogen bond that they would really open. A free ligand, or an ion with only water's ligands, usually has the mean of two or three independent searches. Any CCSD(T) value with outer waters is ωB97M-V's, plus what CCSD(T) changes in the reaction without them, in which each proton is for this counted as H₃O⁺ less H₂O. There is none if a species has another form among the waters.", "free_energies": "All methods share the terms for nuclear motion: a rigid rotor with B3LYP-D4's unscaled harmonic vibrations, from differences of its forces, with Grimme's free-rotor entropy for modes under about 100 cm⁻¹. Small imaginary wavenumbers, which waters' nearly free turns often give, count as real. The terms include the spin's multiplicity and the symmetry number, which for a complex and its clusters is that of its donors on the nearest ideal polyhedron, halved if it's chiral and its ligand isn't. A linear complex has the whole molecule's, if that is larger. Other forms, conformers and orbital degeneracy aren't counted. Solutes are at 1 mol/L, and water is the pure liquid.", "energies": "Final energies are single points by PySCF, in the def2-TZVPD basis with density fitting, in SMD's continuum of water at 25 °C, with SMD18's radii for Br and I and at least 2 Å for each metal. Elements past Kr have def2's scalar-relativistic core potentials, and there is no other relativity, no spin–orbit coupling and no counterpoise correction. The second continuum is C-PCM, with 1.2 times the van der Waals radii (1.32 Å for H, and at least 2.4 Å for metals) and no surface tensions. The values in a vacuum are on the same structures. There most ions with two or more negative charges don't bind their last electrons, which only the basis holds in. Open shells are unrestricted. Several fillings of the centre's open shell were tried where its levels lie close.", "water": "With outer waters, a water molecule's chemical potential is the step from (H₂O)₁₂ to (H₂O)₁₃, by the means of about 16 searches of each. Without them, it's that of one molecule in the continuum, at 55.34 mol/L.", "properties": "Charges, spins and Wiberg's bond orders are of ωB97M-V's orbitals in SMD, in intrinsic atomic orbitals that are built on the free atoms' Hartree–Fock orbitals. The frontier levels are that calculation's too, where the lowest empty one is often a diffuse state, and the dipole is about the centre of mass.", "tests": "Of 464 species that were searched again with twice the starts, 13 came out over 14 kJ/mol lower with outer waters, which is 2.5 powers of ten in a constant, and 13 as much higher. The largest fall was 25 kJ/mol. Of 925 searches of outer waters on ions that had several, 1 ended over 25 kJ/mol above their middle one, or the lower of two. Such a stray is left out, but wouldn't be noticed in a complex with a ligand, which nearly always has only one. In 189 reactions with no outer waters, ωB97M-V/def2-QZVPPD was 2.9 kJ/mol from the main method on average (4.2% of their free energies' mean size). In 189 reactions with no outer waters, ωB97M-V by Psi4 was 0.9 kJ/mol from the main method on average (1.3% of their free energies' mean size).", "runs": "The runs below include those on rival forms, whose warnings needn't apply to the forms that are used."}, "results": [{"model": "with 12 outer waters", "equation": "[Fe(H₂O)₆]²⁺ + NO₃⁻ ⇌ [Fe(NO₃)(H₂O)₅]⁺ + H₂O", "known_error": "Against 553 binding constants that were measured, or follow from measured constants, ωB97M-V's values with 12 outer waters were 2.5 powers of ten off on average (50% of their mean size), with a mean error of +1.8. The other methods' average misses were: PBE0-D3(BJ) 3.3, r²SCAN-D4 2.9, CCSD(T) 2.5 (on 131). Between like-charged cases that differ only in the ion or the ligand, the 2741 changes were off by 67% of their measured mean size, and 92% of the 1754 of a power of ten or more had the right sign. Within one oxidation state, the 2708 changes were off by 67% of their measured mean size, and 92% of the 1736 of a power of ten or more had the right sign. The check of ωB97M-V, whose marks were 2 powers of ten, 50% and 85%, was missed. For the 270 with a ligand that we class, like this one, as binding by one donor, the mean error was +0.3, with a standard deviation of 1.9. For the 137 with this case's charges, the mean error was +1.3, with a standard deviation of 2.0. For the 8 with this ion, the mean error was +4.6, with a standard deviation of 3.8. For the 27 with this ligand, the mean error was +0.6, with a standard deviation of 1.5.", "scatter": "Independent searches of one solute's outer waters scatter by about 6 kJ/mol, which here is a standard deviation of about 1.3 in the value.", "log₁₀ K of binding": {"ωB97M-V": -1.1, "PBE0-D3(BJ)": -0.9, "r²SCAN-D4": -0.8}, "agreement": "The 3 methods agree in sign, and span 0.3, or 27% of ωB97M-V's value. They share the structures and the model of the water, whose errors aren't in that spread."}, {"model": "with no outer waters", "equation": "[Fe(H₂O)₆]²⁺ + NO₃⁻ ⇌ [Fe(NO₃)(H₂O)₅]⁺ + H₂O", "known_error": "Against 553 binding constants that were measured, or follow from measured constants, ωB97M-V's values with no outer waters were 9.3 powers of ten off on average (185% of their mean size), with a mean error of +9.3. The other methods' average misses were: PBE0-D3(BJ) 10.0, r²SCAN-D4 10.1, LC-ωPBE-D3(BJ) 10.4, CCSD(T) 9.1 (on 188). Between like-charged cases that differ only in the ion or the ligand, the 2741 changes were off by 121% of their measured mean size, and 93% of the 1754 of a power of ten or more had the right sign. Within one oxidation state, the 2708 changes were off by 120% of their measured mean size, and 93% of the 1736 of a power of ten or more had the right sign. The check of ωB97M-V, whose marks were 2 powers of ten, 50% and 85%, was missed. For the 270 with a ligand that we class, like this one, as binding by one donor, the mean error was +6.9, with a standard deviation of 5.1. For the 137 with this case's charges, the mean error was +7.7, with a standard deviation of 4.2. For the 8 with this ion, the mean error was +8.9, with a standard deviation of 8.7. For the 27 with this ligand, the mean error was +2.0, with a standard deviation of 1.7.", "log₁₀ K of binding": {"ωB97M-V": 1.6, "PBE0-D3(BJ)": 1.6, "r²SCAN-D4": 2.3, "LC-ωPBE-D3(BJ)": 1.2}, "agreement": "The 4 methods agree in sign, and span 1.1, or 69% of ωB97M-V's value. They share the structures and the model of the water, whose errors aren't in that spread.", "in_another_continuum": {"ωB97M-V in C-PCM": 3.6}}], "free_energy's_parts_kJ_per_mol": {"ωB97M-V energy in a vacuum": -756.0, "ωB97M-V SMD solvation": 733.1, "B3LYP-D4 nuclear motion, with spin and symmetry": 13.9, "total with no outer waters": -9.1, "ωB97M-V change to the model with outer waters": 15.6, "total with 12 outer waters": 6.5}, "species": [{"species": "[Fe(H₂O)₆]²⁺", "spin": "quintet", "spins_tried": ["quintet"], "ωB97M-V_⟨S²⟩": 6.005, "coordination_number": 6, "shape": "octahedral", "bonds_to_the_centre": [{"donor": "H₂O", "B3LYP-D4_lengths_Å": [2.141, 2.148, 2.154, 2.154, 2.155, 2.157], "ωB97M-V_bond_orders": [0.17, 0.17, 0.16, 0.16, 0.16, 0.16]}], "ωB97M-V_charges_e": {"Fe": 1.45, "H₂O, on average": 0.09}, "ωB97M-V_spin_on_the_centre": 3.8, "most_positive_proton": {"on": "O", "ωB97M-V_charge_e": 0.437, "B3LYP-D4_bond_length_Å": 0.971}, "ωB97M-V_levels_eV": {"highest filled": -8.986, "lowest empty": 0.289}, "ωB97M-V_dipole_D": 6.34, "ωB97M-V_SMD_solvation_energy_kJ_per_mol": -913.9, "B3LYP-D4_zero_point_energy_kJ_per_mol": 380.4, "symmetry_number": 24, "searched": {"relaxations by the learned potential": 264, "constitutions ranked by DFT": 10, "forms that DFT began to relax": 6}, "other_forms": [{"form": "[Fe(H₂O)₅]²⁺", "spin": "quintet", "shape": "trigonal bipyramidal", "donors": {"H₂O": 5}, "free_energy_above_it_with_no_outer_waters_kJ_per_mol": {"ωB97M-V": 20.1, "PBE0-D3(BJ)": 16.0, "r²SCAN-D4": 21.0, "LC-ωPBE-D3(BJ)": 14.2}}], "its_clusters_with_outer_waters": [{"hydrogen_bonds_given_to_the_outer_waters": 12, "hydrogen_bonds_taken_from_them": 2, "ωB97M-V_charge_on_them_e": 0.67, "B3LYP-D4_bonds_to_the_centre_Å": {"H₂O": [2.131, 2.146, 2.166, 2.175, 2.197, 2.209]}, "ωB97M-V_chemical_potential_less_that_with_no_outer_waters_kJ_per_mol": -25.3}, {"hydrogen_bonds_given_to_the_outer_waters": 11, "hydrogen_bonds_taken_from_them": 3, "ωB97M-V_charge_on_them_e": 0.6, "B3LYP-D4_bonds_to_the_centre_Å": {"H₂O": [2.154, 2.155, 2.157, 2.172, 2.178, 2.193]}, "ωB97M-V_chemical_potential_less_that_with_no_outer_waters_kJ_per_mol": -16.6}, {"hydrogen_bonds_given_to_the_outer_waters": 12, "hydrogen_bonds_taken_from_them": 3, "ωB97M-V_charge_on_them_e": 0.61, "B3LYP-D4_bonds_to_the_centre_Å": {"H₂O": [2.089, 2.152, 2.157, 2.18, 2.237, 2.241]}, "ωB97M-V_chemical_potential_less_that_with_no_outer_waters_kJ_per_mol": -15.1}]}, {"species": "NO₃⁻", "spin": "singlet", "ωB97M-V_most_negative_donor's_charge_e": -0.6, "ωB97M-V_levels_eV": {"highest filled": -9.76, "lowest empty": 1.329}, "ωB97M-V_dipole_D": 0.0, "ωB97M-V_SMD_solvation_energy_kJ_per_mol": -255.6, "B3LYP-D4_zero_point_energy_kJ_per_mol": 36.6, "symmetry_number": 6, "searched": {"relaxations by the learned potential": 132, "constitutions ranked by DFT": 1, "forms that DFT began to relax": 1}, "its_clusters_with_outer_waters": [{"hydrogen_bonds_given_to_the_outer_waters": 0, "hydrogen_bonds_taken_from_them": 5, "ωB97M-V_charge_on_them_e": -0.22, "ωB97M-V_chemical_potential_less_that_with_no_outer_waters_kJ_per_mol": 8.0}, {"hydrogen_bonds_given_to_the_outer_waters": 0, "hydrogen_bonds_taken_from_them": 5, "ωB97M-V_charge_on_them_e": -0.22, "ωB97M-V_chemical_potential_less_that_with_no_outer_waters_kJ_per_mol": 6.3}, {"hydrogen_bonds_given_to_the_outer_waters": 0, "hydrogen_bonds_taken_from_them": 6, "ωB97M-V_charge_on_them_e": -0.24, "ωB97M-V_chemical_potential_less_that_with_no_outer_waters_kJ_per_mol": 8.5}]}, {"species": "[Fe(NO₃)(H₂O)₅]⁺", "spin": "quintet", "spins_tried": ["quintet"], "ωB97M-V_⟨S²⟩": 6.006, "coordination_number": 6, "shape": "octahedral", "opposite_each_other": ["H₂O and H₂O", "H₂O and H₂O", "H₂O and O of NO₃"], "bonds_to_the_centre": [{"donor": "O of NO₃", "B3LYP-D4_lengths_Å": [2.176], "ωB97M-V_bond_orders": [0.16]}, {"donor": "H₂O", "B3LYP-D4_lengths_Å": [2.137, 2.146, 2.15, 2.151, 2.154], "ωB97M-V_bond_orders": [0.17, 0.17, 0.16, 0.16, 0.15]}], "ωB97M-V_charges_e": {"Fe": 1.44, "NO₃": -0.84, "H₂O, on average": 0.08}, "ωB97M-V_spin_on_the_centre": 3.79, "most_positive_proton": {"on": "O", "ωB97M-V_charge_e": 0.438, "B3LYP-D4_bond_length_Å": 0.971}, "ωB97M-V_levels_eV": {"highest filled": -8.914, "lowest empty": 0.409}, "ωB97M-V_dipole_D": 20.51, "ωB97M-V_SMD_solvation_energy_kJ_per_mol": -405.7, "B3LYP-D4_zero_point_energy_kJ_per_mol": 360.5, "symmetry_number": 4, "searched": {"relaxations by the learned potential": 528, "constitutions ranked by DFT": 32, "forms that DFT began to relax": 11}, "other_forms": [{"form": "[Fe(NO₃)(H₂O)₄]⁺", "spin": "quintet", "shape": "octahedral", "donors": {"O of NO₃": 2, "H₂O": 4}, "free_energy_above_it_with_no_outer_waters_kJ_per_mol": {"ωB97M-V": 6.5, "PBE0-D3(BJ)": 7.4, "r²SCAN-D4": 8.4, "LC-ωPBE-D3(BJ)": 4.4}}], "B3LYP-D4_harmonic_wavenumbers_cm⁻¹": "17 36 74 79 86 96 98 106 118 124 131 136 140 147 154 198 205 243 268 302 306 324 331 342 356 374 387 504 519 532 542 545 718 755 774 823 1103 1330 1444 1569 1573 1577 1579 1584 3496 3746 3749 3756 3756 3806 3822 3825 3831 3833", "B3LYP-D4_atoms_Å": "Fe 0.000 0.000 0.000; O -0.118 -1.053 1.901; N 0.725 -1.108 2.852; O 0.479 -1.828 3.825; O 1.779 -0.441 2.794; O 1.129 -1.694 -0.677; O -1.905 -0.897 -0.450; O 0.056 0.826 -1.984; O 1.778 1.084 0.537; O -1.073 1.653 0.826; H 1.033 -1.923 -1.616; H 0.992 -2.522 -0.188; H -2.217 -1.609 0.133; H -2.077 -1.203 -1.355; H 0.919 0.957 -2.409; H -0.521 0.449 -2.668; H 2.031 0.645 1.381; H 2.536 0.990 -0.061; H -0.708 2.541 0.678; H -2.016 1.712 0.602", "its_clusters_with_outer_waters": [{"hydrogen_bonds_given_to_the_outer_waters": 9, "hydrogen_bonds_taken_from_them": 5, "ωB97M-V_charge_on_them_e": 0.36, "B3LYP-D4_bonds_to_the_centre_Å": {"O of NO₃": [2.203], "H₂O": [2.114, 2.125, 2.175, 2.18, 2.188]}, "ωB97M-V_chemical_potential_less_that_with_no_outer_waters_kJ_per_mol": -4.8}], "the_first_cluster's_B3LYP-D4_atoms_Å": "Fe 0.000 0.000 0.000; O -0.667 -0.953 1.872; N -0.086 -0.981 3.002; O -0.561 -1.675 3.904; O 0.952 -0.308 3.179; O 1.297 -1.642 -0.370; O -1.635 -1.045 -0.981; O 0.577 0.938 -1.890; O 1.687 1.080 0.859; O -1.197 1.662 0.519; H 1.092 -2.258 -1.120; H 1.521 -2.233 0.402; H -2.457 -0.994 -0.446; H -1.790 -0.676 -1.883; H 1.527 0.746 -2.049; H 0.035 0.579 -2.635; H 1.822 0.661 1.730; H 2.477 0.898 0.309; H -0.964 2.453 -0.026; H -2.185 1.561 0.476; O -3.631 -4.015 0.708; H -4.479 -4.321 0.354; H -3.006 -4.054 -0.052; O -3.884 1.302 0.521; H -4.282 1.379 -0.359; H -3.882 0.337 0.719; O 3.087 -2.072 3.769; H 2.439 -1.340 3.748; H 3.936 -1.659 3.547; O -3.383 -1.312 1.171; H -3.574 -2.273 1.039; H -2.521 -1.282 1.632; O -0.150 3.515 -1.197; H -0.740 3.919 -1.851; H 0.188 2.695 -1.624; O -1.286 -0.157 -3.524; H -1.806 0.373 -4.147; H -0.897 -0.909 -4.047; O 5.663 -0.168 -2.516; H 6.287 -0.669 -1.966; H 5.636 -0.654 -3.355; O 0.742 -3.412 -2.364; H 1.344 -4.172 -2.379; H -0.124 -3.752 -2.030; O 3.176 0.205 -1.360; H 2.803 -0.659 -1.092; H 4.056 0.027 -1.765; O 1.867 -3.323 1.633; H 2.378 -2.928 2.380; H 2.408 -4.061 1.315; O -0.014 -2.213 -4.722; H -0.566 -2.841 -5.212; H 0.297 -2.709 -3.926; O -1.790 -3.774 -1.403; H -2.339 -3.896 -2.194; H -1.747 -2.794 -1.272"}], "run_times": ["a search by a learned potential (OrbMol-v2, with a cheap continuum), with single points by B3LYP-D4 in C-PCM water in PySCF, 4 runs (3 to 22 atoms): 18 to 451 s each on 8 vCPUs (AMD EPYC).", "relaxation of the likeliest forms by B3LYP-D4 in C-PCM water, in PySCF, 4 runs (19 to 22 atoms): 346 to 2,080 s each on 8 vCPUs (AMD EPYC).", "a search by a learned potential (OrbMol-v2, with a cheap continuum), with single points and forces by B3LYP-D4 in C-PCM water in PySCF, 3 runs (22 to 23 atoms): 222 to 814 s each on 8 vCPUs (AMD EPYC).", "relaxation of the likeliest forms by B3LYP-D4 in C-PCM water, in PySCF, 2 runs (3 to 4 atoms): 17 to 21 s each on 4 vCPUs (AMD EPYC).", "vibrations by B3LYP-D4 in C-PCM water, in PySCF, 2 runs (3 to 4 atoms): 5 to 14 s each on 4 vCPUs (AMD EPYC, Intel Xeon).", "def2-TZVPD single points in PySCF, in four functionals in SMD water, and in ωB97M-V also in C-PCM and a vacuum, 12 runs (3 to 23 atoms): 11 to 1,115 s each on 4 vCPUs (AMD EPYC, Intel Xeon).", "vibrations by B3LYP-D4 in C-PCM water, in PySCF, 5 runs (16 to 20 atoms): 232 to 528 s each on 16 vCPUs (AMD EPYC).", "a search of outer waters by a learned potential (OrbMol-v2, with a cheap continuum), 7 runs (40 to 56 atoms): 600 to 1,347 s each on 32 vCPUs (AMD EPYC, Intel Xeon).", "relaxation with outer waters by B3LYP-D4 in C-PCM water, in PySCF, 6 runs (40 to 55 atoms): 320 to 2,263 s each on 16 vCPUs (AMD EPYC, Intel Xeon).", "vibrations with outer waters by B3LYP-D4 in C-PCM water, in PySCF, 16 runs (40 to 56 atoms): 1,091 to 2,012 s each on 32 vCPUs (AMD EPYC, Intel Xeon).", "def2-TZVPD single points in PySCF, in three functionals in SMD water, 3 runs (55 atoms): 1,197 to 1,349 s each on 16 vCPUs (AMD EPYC, Intel Xeon).", "def2-TZVPD single points in PySCF, in three functionals in SMD water, 3 runs (40 atoms): 1,095 to 1,129 s each on 8 vCPUs (Intel Xeon).", "relaxation of the likeliest forms by B3LYP-D4 in C-PCM water, in PySCF (23 atoms): 209 s on 16 vCPUs (AMD EPYC).", "relaxation with outer waters by B3LYP-D4 in C-PCM water, in PySCF (56 atoms): 1,108 s on 32 vCPUs (Intel Xeon).", "def2-TZVPD single points in PySCF, in three functionals in SMD water (56 atoms): 1,273 s on 32 vCPUs (Intel Xeon)."]}